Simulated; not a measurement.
{"formula": "TiGe", "space_group": "Pnma", "property": "electric field gradients and quadrupole couplings", "method": {"name": "r²SCAN", "program": "dft", "known_error": "In our tests on 74 crystals, 83 quadrupole couplings of various elements lay typically 10% from the measured ones, and within 25% four times in five, though small ones can be far off."}, "notes": ["The gradients are for atoms at rest. Vzz is the tensor's principal value of largest size. A coupling is the size of eQVzz/h, for the isotope's tabulated quadrupole moment Q (Stone, IAEA, INDC(NDS)-0833, 2021)."], "caution": "Some of these results are doubtful; see the notes after them.", "structure": {"cell": {"a": 6.689, "b": 3.732, "c": 5.108}, "sites": [["Ti", "4c", 0.1772, 0.25, 0.1341], ["Ge", "4c", 0.0503, 0.25, 0.6594]], "relaxed_in": "r²SCAN", "starting_structure": "a calculated one, made by putting other elements into a structure from the Materials Project or the Crystallography Open Database and relaxing it with the learned potential PET-OMat"}, "values": {"sites": {"Ti": {"Vzz_1e21_V_per_m2": -0.8, "asymmetry": 0.43, "Vzz_axis": "towards a neighbouring Ge", "isotope": "49Ti", "quadrupole_coupling_size_MHz": 4.79, "highest_NQR_line_MHz": 1.01}, "Ge": {"Vzz_1e21_V_per_m2": -5.58, "asymmetry": 0.94, "isotope": "73Ge", "quadrupole_coupling_size_MHz": 26.4, "highest_NQR_line_MHz": 4.07}}}, "ground_state": {"method": "r²SCAN", "program": "dft", "energy_above_hull_meV_per_atom": 35, "magnetic_order": "none"}, "notes_on_the_results": {"notes": ["At Ge, a coarser mesh of k-points may change the gradient by up to a quarter, or by 0.04 × 10²¹ V/m² where it is small.", "Where the asymmetry is near 1, Vzz's sign and axis say little."]}, "run_times": {"this_property": ["r²SCAN single point with electric field gradients, 2 runs (8 atoms): 10 s (1,456 k-points) and 21 s (2,880 k-points) on 16 vCPUs (AMD EPYC)."]}}